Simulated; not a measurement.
{"material": "amorphous In₀.₈Y₀.₂O₁.₅ on GaN", "family": "amorphous insulators on GaN and silicon carbide", "design": {"channel": "GaN", "host": "In", "guest": "Y", "share": 0.2, "nitrogen": 0}, "what": "one periodic stack of amorphous In₀.₈Y₀.₂O₁.₅ and GaN(0001), with two interfaces", "formula": "Ga120In40Y10H18N120O84", "method": "Quenched from the melt with the learned potential PET-MAD, and partly relaxed in r²SCAN with the channel's inner planes held. The barriers use this stack's line-up, HSE06 edges for the channel, and dielectric-dependent PBE0 edges for the vibrating glass. The channel is two mirrored halves, whose backs are capped with hydrogen and face each other across a gap.", "check_against_measurements": {"summary": "Barriers for holes were compared with 18 photoemission values from three groups, mostly of simple oxides on GaN. A change of insulator within one group's values was 0.63 eV off, against 1.03 eV for predicting no change, but among the metal oxides alone it was hardly better than predicting no change. Barriers for electrons failed the same check (1.6 eV off, no better than no change), and oxynitrides, the interface's own dipole and the other properties are unchecked.", "properties": {"barrier for holes": {"bar": "missed, with an error in a change of 0.63 eV, where 0.5 was allowed and predicting no change gives 1.03", "least_change_taken_as_resolved": "0.65 eV"}}, "failed": {"barrier for electrons": "an error in a change of 1.63 eV, against a bar of 0.50 and 1.60 for predicting no change"}}, "known_limit": "Against 12 measured cases on GaN and SiC, ten of this method's conduction edges were within about 0.8 eV, as often high as low. MgO's was about 3 eV too low, and that of an oxide of Al and Ti 1.5 eV too high. So a change in the barrier for electrons between insulators was no better than predicting none.", "caveats": ["By our own rule, a cell is partly crystallised if its cations' strongest Bragg peak is over half a perfect crystal's. Glassy ones have 0.15 to 0.4 of it, and some lie between.", "The hybrid's gaps of these glasses can miss those of real films by about 2 eV either way. Silica's is 9.9 eV against a measured 8.9 (Afanas'ev and Stesmans, 2000), and MgO's barriers on GaN are 2.3 eV for holes and 0.1 for electrons, against a measured 1.2 and 2.8 (Supardan and colleagues, 2019)."], "quench_ps": 13.8, "partly_crystallised": false, "strongest_bragg_peak_of_the_cations": 0.226, "barriers_ev": {"electrons": -1.324, "holes": 1.25}, "r2scan_gap_at_one_k_point_ev": 1.454, "largest_force_left_ev_angstrom": 0.083, "structure_from_learned_potential": {"lattice_angstrom": [[9.567, 5.524, 0.0], [-9.567, 5.524, 0.0], [0.0, 0.0, 47.7]], "sites_fractional": [["Ga", 0.997, 0.4962, 0.5877], ["Ga", 0.1695, 0.8367, 0.5871], ["Ga", 0.9953, 0.998, 0.589], ["Ga", 0.1651, 0.3333, 0.5887], ["Ga", 0.3334, 0.6687, 0.5877], ["Ga", 0.3314, 0.1667, 0.5878], ["Ga", 0.5, 0.5007, 0.5893], ["Ga", 0.6659, 0.8327, 0.5908], ["Ga", 0.5047, 0.0035, 0.5867], ["Ga", 0.6661, 0.3356, 0.5893], ["Ga", 0.8373, 0.6673, 0.5886], ["Ga", 0.8323, 0.1672, 0.5894], ["N", 0.1648, 0.6654, 0.5745], ["N", 0.3369, 0.003, 0.5743], ["N", 0.1631, 0.1656, 0.5751], ["N", 0.3331, 0.5002, 0.5755], ["N", 0.5019, 0.8337, 0.5748], ["N", 0.4991, 0.3348, 0.5751], ["N", 0.6675, 0.6669, 0.5759], ["N", 0.8295, 0.9998, 0.5756], ["N", 0.67, 0.1714, 0.5748], ["N", 0.8319, 0.4989, 0.5745], ["N", 0.0016, 0.8359, 0.5747], ["N", 0.9985, 0.3304, 0.5749], ["Ga", 0.1663, 0.6662, 0.5338], ["Ga", 0.3339, 0.0006, 0.5336], ["Ga", 0.1658, 0.1663, 0.5342], ["Ga", 0.3335, 0.4997, 0.5343], ["Ga", 0.5009, 0.8332, 0.534], ["Ga", 0.5003, 0.3339, 0.5342], ["Ga", 0.6668, 0.6669, 0.5347], ["Ga", 0.8324, 0.9998, 0.5346], ["Ga", 0.6679, 0.168, 0.534], ["Ga", 0.8328, 0.4998, 0.534], ["Ga", 0.9999, 0.8338, 0.534], ["Ga", 0.9996, 0.3325, 0.534], ["N", 0.0, 0.5, 0.5203], ["N", 0.1667, 0.8333, 0.5203], ["N", 0.0, 0.0, 0.5203], ["N", 0.1667, 0.3333, 0.5203], ["N", 0.3333, 0.6667, 0.5203], ["N", 0.3333, 0.1667, 0.5203], ["N", 0.5, 0.5, 0.5203], ["N", 0.6667, 0.8333, 0.5203], ["N", 0.5, 0.0, 0.5203], ["N", 0.6667, 0.3333, 0.5203], ["N", 0.8333, 0.6667, 0.5203], ["N", 0.8333, 0.1667, 0.5203], ["Ga", 0.0, 0.5, 0.4793], ["Ga", 0.1667, 0.8333, 0.4793], ["Ga", 0.0, 0.0, 0.4793], ["Ga", 0.1667, 0.3333, 0.4793], ["Ga", 0.3333, 0.6667, 0.4793], ["Ga", 0.3333, 0.1667, 0.4793], ["Ga", 0.5, 0.5, 0.4793], ["Ga", 0.6667, 0.8333, 0.4793], ["Ga", 0.5, 0.0, 0.4793], ["Ga", 0.6667, 0.3333, 0.4793], ["Ga", 0.8333, 0.6667, 0.4793], ["Ga", 0.8333, 0.1667, 0.4793], ["N", 0.1667, 0.6667, 0.4659], ["N", 0.3333, 1.0, 0.4659], ["N", 0.1667, 0.1667, 0.4659], ["N", 0.3333, 0.5, 0.4659], ["N", 0.5, 0.8333, 0.4659], ["N", 0.5, 0.3333, 0.4659], ["N", 0.6667, 0.6667, 0.4659], ["N", 0.8333, 1.0, 0.4659], ["N", 0.6667, 0.1667, 0.4659], ["N", 0.8333, 0.5, 0.4659], ["N", 0.0, 0.8333, 0.4659], ["N", 1.0, 0.3333, 0.4659], ["Ga", 0.1667, 0.6667, 0.4249], ["Ga", 0.3333, 1.0, 0.4249], ["Ga", 0.1667, 0.1667, 0.4249], ["Ga", 0.3333, 0.5, 0.4249], ["Ga", 0.5, 0.8333, 0.4249], ["Ga", 0.5, 0.3333, 0.4249], ["Ga", 0.6667, 0.6667, 0.4249], ["Ga", 0.8333, 1.0, 0.4249], ["Ga", 0.6667, 0.1667, 0.4249], ["Ga", 0.8333, 0.5, 0.4249], ["Ga", 0.0, 0.8333, 0.4249], ["Ga", 1.0, 0.3333, 0.4249], ["N", 0.0, 0.5, 0.4114], ["N", 0.1667, 0.8333, 0.4114], ["N", 0.0, 0.0, 0.4114], ["N", 0.1667, 0.3333, 0.4114], ["N", 0.3333, 0.6667, 0.4114], ["N", 0.3333, 0.1667, 0.4114], ["N", 0.5, 0.5, 0.4114], ["N", 0.6667, 0.8333, 0.4114], ["N", 0.5, 0.0, 0.4114], ["N", 0.6667, 0.3333, 0.4114], ["N", 0.8333, 0.6667, 0.4114], ["N", 0.8333, 0.1667, 0.4114], ["Ga", 0.0, 0.5, 0.3704], ["Ga", 0.1667, 0.8333, 0.3704], ["Ga", 0.0, 0.0, 0.3704], ["Ga", 0.1667, 0.3333, 0.3704], ["Ga", 0.3333, 0.6667, 0.3704], ["Ga", 0.3333, 0.1667, 0.3704], ["Ga", 0.5, 0.5, 0.3704], ["Ga", 0.6667, 0.8333, 0.3704], ["Ga", 0.5, 0.0, 0.3704], ["Ga", 0.6667, 0.3333, 0.3704], ["Ga", 0.8333, 0.6667, 0.3704], ["Ga", 0.8333, 0.1667, 0.3704], ["N", 0.1667, 0.6667, 0.357], ["N", 0.3333, 1.0, 0.357], ["N", 0.1667, 0.1667, 0.357], ["N", 0.3333, 0.5, 0.357], ["N", 0.5, 0.8333, 0.357], ["N", 0.5, 0.3333, 0.357], ["N", 0.6667, 0.6667, 0.357], ["N", 0.8333, 1.0, 0.357], ["N", 0.6667, 0.1667, 0.357], ["N", 0.8333, 0.5, 0.357], ["N", 0.0, 0.8333, 0.357], ["N", 1.0, 0.3333, 0.357], ["H", 0.3333, 1.0, 0.3356], ["H", 0.1667, 0.1667, 0.3356], ["H", 0.3333, 0.5, 0.3356], ["H", 0.5, 0.8333, 0.3356], ["H", 0.6667, 0.6667, 0.3356], ["H", 0.6667, 0.1667, 0.3356], ["H", 0.8333, 0.5, 0.3356], ["H", 0.0, 0.8333, 0.3356], ["H", 1.0, 0.3333, 0.3356], ["Ga", 0.0021, 0.5012, 1.0], ["Ga", 0.1678, 0.8345, 0.9978], ["Ga", 0.9999, 0.9987, 0.0015], ["Ga", 0.1664, 0.3356, 0.0006], ["Ga", 0.3327, 0.6689, 0.9997], ["Ga", 0.3333, 0.1678, 0.9984], ["Ga", 0.5011, 0.5013, 0.9994], ["Ga", 0.6642, 0.8338, 0.0016], ["Ga", 0.5007, 0.0021, 0.9985], ["Ga", 0.6681, 0.3331, 1.0], ["Ga", 0.8331, 0.6654, 0.0022], ["Ga", 0.8354, 0.1668, 0.998], ["N", 0.1676, 0.6693, 0.0132], ["N", 0.3337, 0.0017, 0.0123], ["N", 0.1676, 0.1675, 0.0132], ["N", 0.3348, 0.5032, 0.0133], ["N", 0.4978, 0.8352, 0.0134], ["N", 0.5003, 0.3331, 0.0128], ["N", 0.6656, 0.6667, 0.0141], ["N", 0.8334, 1.0, 0.0138], ["N", 0.6673, 0.1663, 0.0128], ["N", 0.8335, 0.4984, 0.0139], ["N", 0.0024, 0.8326, 0.0137], ["N", 0.9994, 0.3341, 0.0135], ["Ga", 0.1669, 0.6674, 0.054], ["Ga", 0.3335, 0.0002, 0.0534], ["Ga", 0.1675, 0.167, 0.0542], ["Ga", 0.3338, 0.5008, 0.0541], ["Ga", 0.4993, 0.8338, 0.0542], ["Ga", 0.4999, 0.3331, 0.0538], ["Ga", 0.6661, 0.6663, 0.0546], ["Ga", 0.8335, 0.0007, 0.0544], ["Ga", 0.6669, 0.1663, 0.0537], ["Ga", 0.8334, 0.4992, 0.0545], ["Ga", 0.0013, 0.8334, 0.0544], ["Ga", 0.9995, 0.3331, 0.0541], ["N", 0.0, 0.5, 0.0679], ["N", 0.1667, 0.8333, 0.0679], ["N", 0.0, 0.0, 0.0679], ["N", 0.1667, 0.3333, 0.0679], ["N", 0.3333, 0.6667, 0.0679], ["N", 0.3333, 0.1667, 0.0679], ["N", 0.5, 0.5, 0.0679], ["N", 0.6667, 0.8333, 0.0679], ["N", 0.5, 0.0, 0.0679], ["N", 0.6667, 0.3333, 0.0679], ["N", 0.8333, 0.6667, 0.0679], ["N", 0.8333, 0.1667, 0.0679], ["Ga", 0.0, 0.5, 0.1089], ["Ga", 0.1667, 0.8333, 0.1089], ["Ga", 0.0, 0.0, 0.1089], ["Ga", 0.1667, 0.3333, 0.1089], ["Ga", 0.3333, 0.6667, 0.1089], ["Ga", 0.3333, 0.1667, 0.1089], ["Ga", 0.5, 0.5, 0.1089], ["Ga", 0.6667, 0.8333, 0.1089], ["Ga", 0.5, 0.0, 0.1089], ["Ga", 0.6667, 0.3333, 0.1089], ["Ga", 0.8333, 0.6667, 0.1089], ["Ga", 0.8333, 0.1667, 0.1089], ["N", 0.1667, 0.6667, 0.1223], ["N", 0.3333, 1.0, 0.1223], ["N", 0.1667, 0.1667, 0.1223], ["N", 0.3333, 0.5, 0.1223], ["N", 0.5, 0.8333, 0.1223], ["N", 0.5, 0.3333, 0.1223], ["N", 0.6667, 0.6667, 0.1223], ["N", 0.8333, 1.0, 0.1223], ["N", 0.6667, 0.1667, 0.1223], ["N", 0.8333, 0.5, 0.1223], ["N", 0.0, 0.8333, 0.1223], ["N", 1.0, 0.3333, 0.1223], ["Ga", 0.1667, 0.6667, 0.1633], ["Ga", 0.3333, 1.0, 0.1633], ["Ga", 0.1667, 0.1667, 0.1633], ["Ga", 0.3333, 0.5, 0.1633], ["Ga", 0.5, 0.8333, 0.1633], ["Ga", 0.5, 0.3333, 0.1633], ["Ga", 0.6667, 0.6667, 0.1633], ["Ga", 0.8333, 1.0, 0.1633], ["Ga", 0.6667, 0.1667, 0.1633], ["Ga", 0.8333, 0.5, 0.1633], ["Ga", 0.0, 0.8333, 0.1633], ["Ga", 1.0, 0.3333, 0.1633], ["N", 0.0, 0.5, 0.1768], ["N", 0.1667, 0.8333, 0.1768], ["N", 0.0, 0.0, 0.1768], ["N", 0.1667, 0.3333, 0.1768], ["N", 0.3333, 0.6667, 0.1768], ["N", 0.3333, 0.1667, 0.1768], ["N", 0.5, 0.5, 0.1768], ["N", 0.6667, 0.8333, 0.1768], ["N", 0.5, 0.0, 0.1768], ["N", 0.6667, 0.3333, 0.1768], ["N", 0.8333, 0.6667, 0.1768], ["N", 0.8333, 0.1667, 0.1768], ["Ga", 0.0, 0.5, 0.2178], ["Ga", 0.1667, 0.8333, 0.2178], ["Ga", 0.0, 0.0, 0.2178], ["Ga", 0.1667, 0.3333, 0.2178], ["Ga", 0.3333, 0.6667, 0.2178], ["Ga", 0.3333, 0.1667, 0.2178], ["Ga", 0.5, 0.5, 0.2178], ["Ga", 0.6667, 0.8333, 0.2178], ["Ga", 0.5, 0.0, 0.2178], ["Ga", 0.6667, 0.3333, 0.2178], ["Ga", 0.8333, 0.6667, 0.2178], ["Ga", 0.8333, 0.1667, 0.2178], ["N", 0.1667, 0.6667, 0.2312], ["N", 0.3333, 1.0, 0.2312], ["N", 0.1667, 0.1667, 0.2312], ["N", 0.3333, 0.5, 0.2312], ["N", 0.5, 0.8333, 0.2312], ["N", 0.5, 0.3333, 0.2312], ["N", 0.6667, 0.6667, 0.2312], ["N", 0.8333, 1.0, 0.2312], ["N", 0.6667, 0.1667, 0.2312], ["N", 0.8333, 0.5, 0.2312], ["N", 0.0, 0.8333, 0.2312], ["N", 1.0, 0.3333, 0.2312], ["H", 0.3333, 1.0, 0.2526], ["H", 0.1667, 0.1667, 0.2526], ["H", 0.3333, 0.5, 0.2526], ["H", 0.5, 0.8333, 0.2526], ["H", 0.6667, 0.6667, 0.2526], ["H", 0.6667, 0.1667, 0.2526], ["H", 0.8333, 0.5, 0.2526], ["H", 0.0, 0.8333, 0.2526], ["H", 1.0, 0.3333, 0.2526], ["O", 0.1365, 0.0207, 0.6865], ["In", 0.5979, 0.8304, 0.7076], ["Y", 0.0378, 0.6672, 0.6495], ["O", 0.6522, 0.8251, 0.9629], ["O", 0.9987, 0.1735, 0.6756], ["O", 0.4769, 0.6446, 0.9084], ["O", 0.8527, 0.3708, 0.9085], ["O", 0.9731, 0.9378, 0.7927], ["O", 0.1272, 0.2336, 0.7759], ["O", 0.9846, 0.482, 0.626], ["O", 0.3685, 0.8159, 0.8004], ["O", 0.6478, 0.3261, 0.6278], ["In", 0.7866, 0.4899, 0.7051], ["O", 0.7775, 0.6209, 0.8533], ["Y", 0.6996, 0.6628, 0.654], ["O", 0.4925, 0.4897, 0.961], ["O", 0.1548, 0.5277, 0.6733], ["In", 0.9033, 0.5725, 0.7649], ["O", 0.6044, 0.9191, 0.8537], ["In", 0.5874, 0.5028, 0.8243], ["In", 0.8188, 0.9987, 0.6541], ["O", 0.4135, 0.763, 0.7317], ["O", 0.9206, 0.9372, 0.8496], ["In", 0.683, 0.6849, 0.7637], ["O", 0.9142, 0.2024, 0.7367], ["Y", 0.1252, 0.1624, 0.9357], ["O", 0.3323, 0.6729, 0.96], ["In", 0.9245, 0.7732, 0.8217], ["In", 0.3636, 0.8612, 0.6461], ["In", 0.6417, 0.6337, 0.8861], ["O", 0.7828, 0.843, 0.6859], ["In", 0.3215, 0.0259, 0.7034], ["In", 0.5968, 0.1055, 0.8705], ["O", 0.94, 0.4401, 0.7895], ["O", 0.3544, 0.065, 0.7817], ["In", 0.3215, 0.5357, 0.8748], ["Y", 0.8333, 0.2802, 0.822], ["O", 0.8262, 0.1703, 0.6298], ["O", 0.4717, 0.341, 0.7933], ["O", 0.0769, 0.7724, 0.8518], ["O", 0.811, 0.3263, 0.6829], ["In", 0.2222, 0.6396, 0.7114], ["O", 0.5289, 0.0062, 0.6252], ["O", 0.0312, 0.5386, 0.7336], ["O", 0.7219, 0.3649, 0.7411], ["O", 0.3193, 0.169, 0.6261], ["O", 0.2224, 0.8826, 0.7368], ["O", 0.8237, 0.188, 0.8634], ["In", 0.4979, 0.7677, 0.8242], ["O", 0.6927, 0.5025, 0.9076], ["O", 0.9068, 0.6705, 0.6824], ["O", 0.839, 0.6751, 0.7365], ["In", 0.278, 0.8328, 0.8673], ["O", 0.4752, 0.1426, 0.6743], ["O", 0.6105, 0.4668, 0.6829], ["In", 0.2766, 0.2256, 0.8727], ["In", 0.416, 0.1639, 0.8224], ["O", 0.6631, 0.0169, 0.9065], ["O", 0.1775, 0.5073, 0.9086], ["In", 0.8208, 0.8274, 0.9459], ["O", 0.3914, 0.0352, 0.8587], ["O", 0.2054, 0.1051, 0.8363], ["O", 0.3412, 0.6803, 0.6264], ["In", 0.7323, 0.1853, 0.7183], ["O", 0.2159, 0.5203, 0.7874], ["In", 0.5039, 0.2542, 0.7553], ["O", 0.3487, 0.2236, 0.7258], ["In", 0.7986, 0.9939, 0.8762], ["O", 0.184, 0.8403, 0.9592], ["O", 0.2977, 0.6752, 0.8493], ["O", 0.1706, 0.3379, 0.9624], ["O", 0.2402, 0.4285, 0.7294], ["O", 0.3296, 0.1679, 0.959], ["O", 0.8413, 0.16, 0.9604], ["In", 0.3982, 0.9014, 0.7612], ["O", 0.678, 0.8254, 0.6294], ["O", 0.5274, 0.1671, 0.9117], ["Y", 0.5157, 0.8399, 0.9318], ["In", 0.7061, 0.1832, 0.9356], ["In", 0.4383, 0.4558, 0.7074], ["In", 0.0553, 0.3894, 0.7593], ["In", 0.0489, 0.1254, 0.8189], ["O", 0.3253, 0.3403, 0.9108], ["O", 0.4984, 0.5019, 0.6291], ["O", 0.8572, 0.6667, 0.6265], ["O", 0.3225, 0.8318, 0.9098], ["O", 0.5295, 0.5021, 0.7456], ["O", 0.1606, 0.3378, 0.628], ["Y", 0.3425, 0.4347, 0.7741], ["In", 0.1512, 0.1461, 0.6494], ["O", 0.1707, 0.3385, 0.859], ["O", 0.5141, 0.6115, 0.8522], ["O", 0.9903, 0.1317, 0.9001], ["O", 0.6763, 0.339, 0.9605], ["O", 0.8719, 0.1243, 0.8032], ["Y", 0.1313, 0.2015, 0.7146], ["In", 0.8719, 0.5259, 0.8769], ["O", 0.531, 0.084, 0.7369], ["O", 0.0261, 0.999, 0.7381], ["O", 0.6249, 0.217, 0.8301], ["O", 0.1863, 0.8412, 0.6253], ["In", 0.9929, 0.342, 0.6547], ["In", 0.1574, 0.6658, 0.9343], ["In", 0.4803, 0.3147, 0.6514], ["O", 0.5299, 0.635, 0.7967], ["O", 0.98, 0.0009, 0.6276], ["In", 0.3297, 0.4994, 0.9399], ["O", 0.059, 0.7443, 0.7903], ["O", 0.1996, 0.0432, 0.9048], ["O", 0.7081, 0.872, 0.7477], ["In", 0.3359, 0.0078, 0.9342], ["O", 0.3065, 0.3315, 0.6743], ["O", 0.7678, 0.6095, 0.7953], ["In", 0.8442, 0.5185, 0.9393], ["In", 0.8929, 0.0413, 0.7648], ["Y", 0.0178, 0.8784, 0.8842], ["O", 0.0065, 0.5221, 0.9617], ["Y", 0.5084, 0.3414, 0.9319], ["In", 0.9547, 0.8464, 0.7068], ["O", 0.6716, 0.0237, 0.685], ["O", 0.4833, 0.6397, 0.6834], ["O", 0.8238, 0.6623, 0.9636], ["O", 0.9979, 0.9865, 0.9626], ["O", 0.4718, 0.3378, 0.8532], ["In", 0.6555, 0.1725, 0.6527], ["In", 0.004, 0.3276, 0.8866], ["In", 0.3263, 0.5178, 0.6509], ["Y", 0.141, 0.6233, 0.8138], ["O", 0.9792, 0.4665, 0.8498], ["In", 0.1403, 0.9475, 0.7693], ["O", 0.804, 0.8244, 0.9028], ["O", 0.5056, 0.0047, 0.9593], ["O", 0.2568, 0.8144, 0.6828], ["O", 0.9938, 0.6792, 0.9086]]}, "structure_after_r2scan": {"lattice_angstrom": [[9.567, 5.524, 0.0], [-9.567, 5.524, 0.0], [0.0, 0.0, 47.7]], "sites_fractional": [["Ga", 0.9959, 0.4954, 0.5875], ["Ga", 0.1674, 0.8361, 0.5862], ["Ga", 0.9936, 0.997, 0.5886], ["Ga", 0.1638, 0.3326, 0.5887], ["Ga", 0.3317, 0.6682, 0.5881], ["Ga", 0.3298, 0.1656, 0.5874], ["Ga", 0.498, 0.4994, 0.5893], ["Ga", 0.6641, 0.8311, 0.5905], ["Ga", 0.5039, 0.0026, 0.5862], ["Ga", 0.6643, 0.3342, 0.5891], ["Ga", 0.8345, 0.6662, 0.5882], ["Ga", 0.8308, 0.1661, 0.5891], ["N", 0.1637, 0.6647, 0.5745], ["N", 0.336, 0.0025, 0.5741], ["N", 0.1617, 0.165, 0.575], ["N", 0.3317, 0.5, 0.5757], ["N", 0.5002, 0.8323, 0.5748], ["N", 0.4978, 0.334, 0.5751], ["N", 0.6652, 0.6656, 0.5758], ["N", 0.8276, 0.9986, 0.5755], ["N", 0.6691, 0.1708, 0.5747], ["N", 0.8305, 0.498, 0.5746], ["N", 0.9991, 0.8347, 0.5744], ["N", 0.9974, 0.3297, 0.5749], ["Ga", 0.1664, 0.6661, 0.5337], ["Ga", 0.3339, 0.0007, 0.5333], ["Ga", 0.1656, 0.1664, 0.534], ["Ga", 0.3333, 0.4999, 0.5343], ["Ga", 0.5006, 0.8328, 0.5339], ["Ga", 0.5002, 0.3339, 0.5341], ["Ga", 0.6664, 0.6667, 0.5345], ["Ga", 0.8321, 0.9997, 0.5344], ["Ga", 0.6678, 0.168, 0.5338], ["Ga", 0.8327, 0.4996, 0.5339], ["Ga", 0.9995, 0.8336, 0.5337], ["Ga", 0.9996, 0.3325, 0.5339], ["N", 0.0, 0.5, 0.5203], ["N", 0.1667, 0.8333, 0.5203], ["N", 0.0, 0.0, 0.5203], ["N", 0.1667, 0.3333, 0.5203], ["N", 0.3333, 0.6667, 0.5203], ["N", 0.3333, 0.1667, 0.5203], ["N", 0.5, 0.5, 0.5203], ["N", 0.6667, 0.8333, 0.5203], ["N", 0.5, 0.0, 0.5203], ["N", 0.6667, 0.3333, 0.5203], ["N", 0.8333, 0.6667, 0.5203], ["N", 0.8333, 0.1667, 0.5203], ["Ga", 0.0, 0.5, 0.4793], ["Ga", 0.1667, 0.8333, 0.4793], ["Ga", 0.0, 0.0, 0.4793], ["Ga", 0.1667, 0.3333, 0.4793], ["Ga", 0.3333, 0.6667, 0.4793], ["Ga", 0.3333, 0.1667, 0.4793], ["Ga", 0.5, 0.5, 0.4793], ["Ga", 0.6667, 0.8333, 0.4793], ["Ga", 0.5, 0.0, 0.4793], ["Ga", 0.6667, 0.3333, 0.4793], ["Ga", 0.8333, 0.6667, 0.4793], ["Ga", 0.8333, 0.1667, 0.4793], ["N", 0.1667, 0.6667, 0.4659], ["N", 0.3333, 1.0, 0.4659], ["N", 0.1667, 0.1667, 0.4659], ["N", 0.3333, 0.5, 0.4659], ["N", 0.5, 0.8333, 0.4659], ["N", 0.5, 0.3333, 0.4659], ["N", 0.6667, 0.6667, 0.4659], ["N", 0.8333, 1.0, 0.4659], ["N", 0.6667, 0.1667, 0.4659], ["N", 0.8333, 0.5, 0.4659], ["N", 0.0, 0.8333, 0.4659], ["N", 1.0, 0.3333, 0.4659], ["Ga", 0.1667, 0.6667, 0.4249], ["Ga", 0.3333, 1.0, 0.4249], ["Ga", 0.1667, 0.1667, 0.4249], ["Ga", 0.3333, 0.5, 0.4249], ["Ga", 0.5, 0.8333, 0.4249], ["Ga", 0.5, 0.3333, 0.4249], ["Ga", 0.6667, 0.6667, 0.4249], ["Ga", 0.8333, 1.0, 0.4249], ["Ga", 0.6667, 0.1667, 0.4249], ["Ga", 0.8333, 0.5, 0.4249], ["Ga", 0.0, 0.8333, 0.4249], ["Ga", 1.0, 0.3333, 0.4249], ["N", 0.0, 0.5, 0.4114], ["N", 0.1667, 0.8333, 0.4114], ["N", 0.0, 0.0, 0.4114], ["N", 0.1667, 0.3333, 0.4114], ["N", 0.3333, 0.6667, 0.4114], ["N", 0.3333, 0.1667, 0.4114], ["N", 0.5, 0.5, 0.4114], ["N", 0.6667, 0.8333, 0.4114], ["N", 0.5, 0.0, 0.4114], ["N", 0.6667, 0.3333, 0.4114], ["N", 0.8333, 0.6667, 0.4114], ["N", 0.8333, 0.1667, 0.4114], ["Ga", 0.0, 0.5, 0.3704], ["Ga", 0.1667, 0.8333, 0.3704], ["Ga", 0.0, 0.0, 0.3704], ["Ga", 0.1667, 0.3333, 0.3704], ["Ga", 0.3333, 0.6667, 0.3704], ["Ga", 0.3333, 0.1667, 0.3704], ["Ga", 0.5, 0.5, 0.3704], ["Ga", 0.6667, 0.8333, 0.3704], ["Ga", 0.5, 0.0, 0.3704], ["Ga", 0.6667, 0.3333, 0.3704], ["Ga", 0.8333, 0.6667, 0.3704], ["Ga", 0.8333, 0.1667, 0.3704], ["N", 0.1667, 0.6667, 0.357], ["N", 0.3333, 1.0, 0.357], ["N", 0.1667, 0.1667, 0.357], ["N", 0.3333, 0.5, 0.357], ["N", 0.5, 0.8333, 0.357], ["N", 0.5, 0.3333, 0.357], ["N", 0.6667, 0.6667, 0.357], ["N", 0.8333, 1.0, 0.357], ["N", 0.6667, 0.1667, 0.357], ["N", 0.8333, 0.5, 0.357], ["N", 0.0, 0.8333, 0.357], ["N", 1.0, 0.3333, 0.357], ["H", 0.3333, 1.0, 0.3356], ["H", 0.1667, 0.1667, 0.3356], ["H", 0.3333, 0.5, 0.3356], ["H", 0.5, 0.8333, 0.3356], ["H", 0.6667, 0.6667, 0.3356], ["H", 0.6667, 0.1667, 0.3356], ["H", 0.8333, 0.5, 0.3356], ["H", 0.0, 0.8333, 0.3356], ["H", 1.0, 0.3333, 0.3356], ["Ga", 0.0033, 0.5011, 0.0001], ["Ga", 0.1698, 0.8347, 0.9983], ["Ga", 0.001, 0.9982, 0.0017], ["Ga", 0.1677, 0.3353, 0.0007], ["Ga", 0.3343, 0.6685, 0.0001], ["Ga", 0.3351, 0.1676, 0.9988], ["Ga", 0.5029, 0.5009, 0.9996], ["Ga", 0.6666, 0.8338, 0.0016], ["Ga", 0.5027, 0.0021, 0.9988], ["Ga", 0.67, 0.3329, 0.0], ["Ga", 0.8348, 0.6649, 0.0022], ["Ga", 0.8371, 0.1668, 0.9979], ["N", 0.1691, 0.6689, 0.0133], ["N", 0.3359, 0.0018, 0.0125], ["N", 0.169, 0.1672, 0.0132], ["N", 0.3364, 0.5028, 0.0133], ["N", 0.5, 0.8351, 0.0133], ["N", 0.5023, 0.333, 0.0128], ["N", 0.6676, 0.6667, 0.014], ["N", 0.8349, 0.0003, 0.0137], ["N", 0.6694, 0.1663, 0.0127], ["N", 0.8351, 0.4983, 0.0138], ["N", 0.0038, 0.8324, 0.0137], ["N", 0.0009, 0.3339, 0.0134], ["Ga", 0.167, 0.6673, 0.0541], ["Ga", 0.3337, 0.0002, 0.0537], ["Ga", 0.1676, 0.167, 0.0543], ["Ga", 0.3339, 0.5007, 0.0542], ["Ga", 0.4996, 0.8339, 0.0543], ["Ga", 0.5002, 0.333, 0.0539], ["Ga", 0.6663, 0.6664, 0.0547], ["Ga", 0.8336, 0.0008, 0.0544], ["Ga", 0.6672, 0.1664, 0.0538], ["Ga", 0.8335, 0.4992, 0.0546], ["Ga", 0.0013, 0.8333, 0.0545], ["Ga", 0.9996, 0.3331, 0.0541], ["N", 0.0, 0.5, 0.0679], ["N", 0.1667, 0.8333, 0.0679], ["N", 0.0, 0.0, 0.0679], ["N", 0.1667, 0.3333, 0.0679], ["N", 0.3333, 0.6667, 0.0679], ["N", 0.3333, 0.1667, 0.0679], ["N", 0.5, 0.5, 0.0679], ["N", 0.6667, 0.8333, 0.0679], ["N", 0.5, 0.0, 0.0679], ["N", 0.6667, 0.3333, 0.0679], ["N", 0.8333, 0.6667, 0.0679], ["N", 0.8333, 0.1667, 0.0679], ["Ga", 0.0, 0.5, 0.1089], ["Ga", 0.1667, 0.8333, 0.1089], ["Ga", 0.0, 0.0, 0.1089], ["Ga", 0.1667, 0.3333, 0.1089], ["Ga", 0.3333, 0.6667, 0.1089], ["Ga", 0.3333, 0.1667, 0.1089], ["Ga", 0.5, 0.5, 0.1089], ["Ga", 0.6667, 0.8333, 0.1089], ["Ga", 0.5, 0.0, 0.1089], ["Ga", 0.6667, 0.3333, 0.1089], ["Ga", 0.8333, 0.6667, 0.1089], ["Ga", 0.8333, 0.1667, 0.1089], ["N", 0.1667, 0.6667, 0.1223], ["N", 0.3333, 1.0, 0.1223], ["N", 0.1667, 0.1667, 0.1223], ["N", 0.3333, 0.5, 0.1223], ["N", 0.5, 0.8333, 0.1223], ["N", 0.5, 0.3333, 0.1223], ["N", 0.6667, 0.6667, 0.1223], ["N", 0.8333, 1.0, 0.1223], ["N", 0.6667, 0.1667, 0.1223], ["N", 0.8333, 0.5, 0.1223], ["N", 0.0, 0.8333, 0.1223], ["N", 1.0, 0.3333, 0.1223], ["Ga", 0.1667, 0.6667, 0.1633], ["Ga", 0.3333, 1.0, 0.1633], ["Ga", 0.1667, 0.1667, 0.1633], ["Ga", 0.3333, 0.5, 0.1633], ["Ga", 0.5, 0.8333, 0.1633], ["Ga", 0.5, 0.3333, 0.1633], ["Ga", 0.6667, 0.6667, 0.1633], ["Ga", 0.8333, 1.0, 0.1633], ["Ga", 0.6667, 0.1667, 0.1633], ["Ga", 0.8333, 0.5, 0.1633], ["Ga", 0.0, 0.8333, 0.1633], ["Ga", 1.0, 0.3333, 0.1633], ["N", 0.0, 0.5, 0.1768], ["N", 0.1667, 0.8333, 0.1768], ["N", 0.0, 0.0, 0.1768], ["N", 0.1667, 0.3333, 0.1768], ["N", 0.3333, 0.6667, 0.1768], ["N", 0.3333, 0.1667, 0.1768], ["N", 0.5, 0.5, 0.1768], ["N", 0.6667, 0.8333, 0.1768], ["N", 0.5, 0.0, 0.1768], ["N", 0.6667, 0.3333, 0.1768], ["N", 0.8333, 0.6667, 0.1768], ["N", 0.8333, 0.1667, 0.1768], ["Ga", 0.0, 0.5, 0.2178], ["Ga", 0.1667, 0.8333, 0.2178], ["Ga", 0.0, 0.0, 0.2178], ["Ga", 0.1667, 0.3333, 0.2178], ["Ga", 0.3333, 0.6667, 0.2178], ["Ga", 0.3333, 0.1667, 0.2178], ["Ga", 0.5, 0.5, 0.2178], ["Ga", 0.6667, 0.8333, 0.2178], ["Ga", 0.5, 0.0, 0.2178], ["Ga", 0.6667, 0.3333, 0.2178], ["Ga", 0.8333, 0.6667, 0.2178], ["Ga", 0.8333, 0.1667, 0.2178], ["N", 0.1667, 0.6667, 0.2312], ["N", 0.3333, 1.0, 0.2312], ["N", 0.1667, 0.1667, 0.2312], ["N", 0.3333, 0.5, 0.2312], ["N", 0.5, 0.8333, 0.2312], ["N", 0.5, 0.3333, 0.2312], ["N", 0.6667, 0.6667, 0.2312], ["N", 0.8333, 1.0, 0.2312], ["N", 0.6667, 0.1667, 0.2312], ["N", 0.8333, 0.5, 0.2312], ["N", 0.0, 0.8333, 0.2312], ["N", 1.0, 0.3333, 0.2312], ["H", 0.3333, 1.0, 0.2526], ["H", 0.1667, 0.1667, 0.2526], ["H", 0.3333, 0.5, 0.2526], ["H", 0.5, 0.8333, 0.2526], ["H", 0.6667, 0.6667, 0.2526], ["H", 0.6667, 0.1667, 0.2526], ["H", 0.8333, 0.5, 0.2526], ["H", 0.0, 0.8333, 0.2526], ["H", 1.0, 0.3333, 0.2526], ["O", 0.1299, 0.0142, 0.6861], ["In", 0.5908, 0.8215, 0.7071], ["Y", 0.0286, 0.6682, 0.6482], ["O", 0.6583, 0.8254, 0.9628], ["O", 0.9929, 0.1689, 0.6749], ["O", 0.4843, 0.6453, 0.9087], ["O", 0.8573, 0.3674, 0.9073], ["O", 0.9476, 0.911, 0.7916], ["O", 0.1735, 0.1739, 0.783], ["O", 0.9855, 0.4831, 0.626], ["O", 0.3635, 0.7808, 0.7972], ["O", 0.6449, 0.3223, 0.6278], ["In", 0.7817, 0.4822, 0.7051], ["O", 0.7747, 0.6044, 0.8527], ["Y", 0.6914, 0.6566, 0.6543], ["O", 0.4962, 0.4885, 0.9612], ["O", 0.1545, 0.5199, 0.6746], ["In", 0.9107, 0.5838, 0.7653], ["O", 0.613, 0.9145, 0.8516], ["In", 0.588, 0.4881, 0.825], ["In", 0.8151, 0.9939, 0.6537], ["O", 0.4024, 0.7612, 0.729], ["O", 0.908, 0.919, 0.8483], ["In", 0.6709, 0.6671, 0.7645], ["O", 0.9116, 0.1926, 0.7373], ["Y", 0.13, 0.1598, 0.9365], ["O", 0.3359, 0.6718, 0.9602], ["In", 0.9213, 0.7578, 0.8216], ["In", 0.357, 0.865, 0.6452], ["In", 0.649, 0.6316, 0.8864], ["O", 0.7771, 0.837, 0.686], ["In", 0.3158, 0.0221, 0.7036], ["In", 0.6011, 0.0991, 0.8702], ["O", 0.9358, 0.4397, 0.7881], ["O", 0.3622, 0.0498, 0.7833], ["In", 0.3275, 0.5332, 0.876], ["Y", 0.8395, 0.2786, 0.8215], ["O", 0.8243, 0.1681, 0.6295], ["O", 0.4833, 0.3269, 0.794], ["O", 0.0701, 0.7573, 0.8533], ["O", 0.8091, 0.32, 0.6825], ["In", 0.211, 0.6523, 0.7095], ["O", 0.5269, 0.0044, 0.6247], ["O", 0.0285, 0.5414, 0.7329], ["O", 0.7198, 0.3508, 0.7397], ["O", 0.3166, 0.1678, 0.6258], ["O", 0.2126, 0.881, 0.7375], ["O", 0.8339, 0.1811, 0.8622], ["In", 0.4981, 0.754, 0.8245], ["O", 0.695, 0.4991, 0.9079], ["O", 0.9019, 0.6635, 0.6825], ["O", 0.8286, 0.6652, 0.7362], ["In", 0.2711, 0.8169, 0.8686], ["O", 0.4673, 0.131, 0.6732], ["O", 0.6048, 0.4578, 0.6832], ["In", 0.272, 0.2222, 0.874], ["In", 0.4133, 0.1496, 0.8237], ["O", 0.6667, 0.0131, 0.9059], ["O", 0.1804, 0.506, 0.9088], ["In", 0.8252, 0.8243, 0.9456], ["O", 0.3965, 0.0123, 0.8564], ["O", 0.1894, 0.0723, 0.8423], ["O", 0.3361, 0.6798, 0.6271], ["In", 0.7296, 0.1772, 0.7179], ["O", 0.1873, 0.4637, 0.7907], ["In", 0.5064, 0.243, 0.7556], ["O", 0.3454, 0.2101, 0.7265], ["In", 0.8001, 0.9866, 0.8762], ["O", 0.1885, 0.8396, 0.9597], ["O", 0.3003, 0.6678, 0.8491], ["O", 0.1738, 0.3361, 0.9624], ["O", 0.2267, 0.3962, 0.7339], ["O", 0.3328, 0.1669, 0.9592], ["O", 0.8444, 0.1611, 0.9601], ["In", 0.3891, 0.8911, 0.7611], ["O", 0.674, 0.8207, 0.6293], ["O", 0.5305, 0.1641, 0.9112], ["Y", 0.52, 0.8385, 0.9325], ["In", 0.7079, 0.1815, 0.9352], ["In", 0.4317, 0.4428, 0.7084], ["In", 0.0463, 0.3884, 0.7572], ["In", 0.0432, 0.0985, 0.8197], ["O", 0.33, 0.3415, 0.9112], ["O", 0.4941, 0.4984, 0.6292], ["O", 0.8496, 0.6645, 0.6263], ["O", 0.3265, 0.8281, 0.9104], ["O", 0.5206, 0.4819, 0.7465], ["O", 0.1589, 0.3366, 0.628], ["Y", 0.3315, 0.3989, 0.7766], ["In", 0.1477, 0.1425, 0.649], ["O", 0.1767, 0.3392, 0.8596], ["O", 0.5173, 0.6019, 0.853], ["O", 0.0018, 0.1235, 0.8985], ["O", 0.6793, 0.3371, 0.9604], ["O", 0.8971, 0.1391, 0.7998], ["Y", 0.1216, 0.19, 0.7131], ["In", 0.8883, 0.5313, 0.8764], ["O", 0.5288, 0.0719, 0.7367], ["O", 0.0144, 0.9937, 0.7376], ["O", 0.6314, 0.2167, 0.8316], ["O", 0.1805, 0.8422, 0.6244], ["In", 0.9903, 0.3405, 0.6545], ["In", 0.1611, 0.6647, 0.9352], ["In", 0.4767, 0.3096, 0.6515], ["O", 0.5203, 0.6125, 0.7975], ["O", 0.977, 0.9985, 0.6271], ["In", 0.3337, 0.4988, 0.9403], ["O", 0.0673, 0.7452, 0.7914], ["O", 0.2082, 0.0433, 0.9059], ["O", 0.6902, 0.8526, 0.7479], ["In", 0.3406, 0.0059, 0.9346], ["O", 0.3014, 0.3242, 0.6749], ["O", 0.7651, 0.598, 0.795], ["In", 0.847, 0.5158, 0.9388], ["In", 0.8743, 0.0185, 0.7644], ["Y", 0.0296, 0.8904, 0.8827], ["O", 0.0076, 0.5183, 0.9617], ["Y", 0.5115, 0.3395, 0.9323], ["In", 0.9487, 0.8385, 0.707], ["O", 0.6675, 0.0172, 0.6848], ["O", 0.4806, 0.6288, 0.6841], ["O", 0.8275, 0.6599, 0.9635], ["O", 0.9994, 0.9857, 0.9628], ["O", 0.4596, 0.3206, 0.8522], ["In", 0.6534, 0.1682, 0.6525], ["In", 0.0085, 0.3227, 0.8864], ["In", 0.3238, 0.5156, 0.6513], ["Y", 0.1449, 0.6102, 0.8131], ["O", 0.9862, 0.4624, 0.8488], ["In", 0.1468, 0.9696, 0.7704], ["O", 0.8126, 0.8228, 0.9023], ["O", 0.5099, 0.0043, 0.9594], ["O", 0.2429, 0.8148, 0.6813], ["O", 0.0008, 0.6794, 0.9089]]}, "definitions": "The barrier for holes is the channel's valence edge less the insulator's, and that for electrons is the insulator's conduction edge less the channel's. By our own rule, the glass's valence edge passes over one filled level for every 20 anions, which in oxides usually puts it 0.2 to 0.7 eV under the highest, and with nitrogen can put it further. Its conduction edge passes over up to as many empty levels that are spread over fewer than ten atoms.", "run_times": ["r²SCAN and HSE06 on the channel's crystal (4 atoms): 11 s on 16 vCPUs (Intel Xeon).", "melt, quench and vibrations of the glass with PET-MAD, 6 runs (115 atoms): 1,136 to 2,572 s each on 4 vCPUs (AMD EPYC, Intel Xeon).", "r²SCAN relaxation of the glass in the DFT code, 6 runs (115 atoms): 101 to 477 s each on 16 vCPUs (AMD EPYC, Intel Xeon).", "levels of the glass in the DFT code, once with HSE06 and twice with dielectric-dependent PBE0, 6 runs (115 atoms): 324 to 679 s each on 16 vCPUs (AMD EPYC, Intel Xeon).", "melt and quench of the insulator on the channel with PET-MAD, 10 runs (302 atoms): 774 to 1,730 s each on 16 vCPUs (AMD EPYC, Intel Xeon).", "r²SCAN relaxation of the stack in the DFT code, 10 runs (392 atoms): 399 to 1,588 s each on 16 vCPUs (AMD EPYC, Intel Xeon)."]}